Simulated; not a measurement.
{"title": "Dissociative adsorption, on bare Rh(111): AlHMe₂ monomer dissociates at its bond to H", "sort": "dissociative adsorption", "process": "Steps of this sort occur in chemical vapour and atomic layer deposition. These molecules and this surface are one of many combinations that were calculated for comparison, and need not be a working process.", "equation": "AlHMe₂ → AlMe₂* + H*", "notation": "A star marks what is bound to the surface. Me is methyl. AlHMe₂ arrives as a monomer. Such compounds can form dimers or chains, and the energies leave out what it takes to part those.", "surface": "bare Rh(111)", "molecules": ["AlHMe₂, hydridodimethylaluminium (DMAH)"], "series": [{"series": "on several surfaces: AlHMe₂ monomer dissociates at its bond to H", "what_changes": "the surface", "here": "bare Rh(111)"}], "method": {"slab": "The slab was cut from the bulk crystal, with 4 atomic layers. The lowest 2 are held at the bulk's places. The cell has r²SCAN+rVV10's own lattice constants. For this record DFT relaxed all but the 32 held atoms of the slab's 64 (Rh₆₄), in a periodic cell of 10.71 by 10.71 Å at 120° (0.99 nm²) that is 25 Å high.", "dft": "Plane-wave PAW DFT in our DFT code, with a cutoff of 510 eV (around which the plane waves fade out), a 3×3 mesh of k-points centred on Γ, Gaussian smearing of 0.2 eV and a dipole correction. Each gas is one molecule in a box, at the same cutoff. Structures were converged on r²SCAN+rVV10's own forces, to 0.03 eV/Å unless a doubt says otherwise, by our optimiser, in which a learned potential only chooses the next point. Each energy is then a single point with a search for lower electronic states, magnetic ones included. That search keeps the metal's magnetic order. The values in rev-vdW-DF2 and RPBE are such single points on r²SCAN+rVV10's structures, and not those methods' own minima or saddles. RPBE has no dispersion term, so can put a state that dispersion binds, as it does a large adsorbed molecule, far too high.", "search": "Paths were searched with the potential PET-MAD (PET-MAD-S 1.6, learned from r²SCAN without spin), with D3(BJ) added. From 2 choices of reacting atoms it relaxed 224 poses with the bonds half made, tried to climb from 32 of them to saddles, and drove the bonds from 20 other starts, and found 25 paths, repeats included. The choices were of these sorts: over one Rh atom; with the molecule's Al brought to a Rh atom bonded to nine Rh, and its H to a Rh atom bonded to nine Rh. A second learned potential made 188 further searches for saddles and relaxed 200 poses of the adsorbed gas. 9 of the lowest paths were then tried in DFT. The record gives one that runs downhill from the gas if there is one, and otherwise the lowest, preferring those without side reactions. Each saddle has a negative curvature in DFT, and was followed down on both sides. A lower path, or another reaction altogether, may exist. Any barrier between the gas and the path's start wasn't searched for in DFT.", "zero_point_terms": "They are harmonic, from the vibrations of 11 atoms at and around the reacting bonds, with all the others held. Each is for r²SCAN+rVV10's own states, and needn't suit a method whose value is between others.", "warnings": "The optimiser's points go through the program's interface for dynamics, which can warn of a trajectory's energy whenever the search jumps to an unrelated structure. A real change of electronic state at a given structure shows against its single point, and is then listed as a doubt."}, "known_errors": ["This sort of step missed our check against measurements. Against 10 barriers from the gas to the dissociation of H₂, CH₄ and NH₃ on elemental metals, derived from experiments, r²SCAN+rVV10 was off by 0.34 eV on average (55% of their mean size), and too low in 9. Of 24 differences over 0.3 eV between those cases, r²SCAN+rVV10 had the right sign in 24, and was off by 0.26 eV (35%) on average. Most of the references are for a rigid face, where ours relaxes. That of H₂ on Ru is on the way in from the gas, where ours is a later saddle. No precursor was checked.", "In 97 random steps of this kind, searched with one potential, a second search with twice the tries found a path more than 0.1 eV lower, or one with no barrier, in 16, where barriers averaged 0.9 eV. Three slower ones hadn't ended, and neither search can find a mechanism that wasn't among its routes.", "On our structures, mostly of non-metals, VASP's single points repeated 133 of r²SCAN+rVV10's barriers to 0.008 eV on average (1% of their mean size), and 159 reaction energies to 0.012 eV (1%). A finer k-mesh moved such values by under 0.01 eV on average (under 1%), and by 0.17 eV at most.", "Energies are electronic ones, extrapolated to no smearing, with no zero-point, thermal or entropy terms and no spin–orbit coupling. They hold for this slab and coverage, and the slab's size wasn't varied for this case."], "doubts": ["Some of these results are doubtful; see the notes after them."], "reacting_bonds": {"site_and_mechanism": "over one Rh atom", "bonds_to_break": ["Al65–H66"], "pairs_that_the_search_drew_together": ["Al65–Rh55", "H66–Rh55"]}, "outcome": "One saddle was found on the path.", "values": [{"quantity": "barrier, for a later part of the step", "definition": "The energy of the saddle less that of the path's start.", "eV": {"r²SCAN+rVV10": 0.04, "rev-vdW-DF2": 0.03, "RPBE": 0.04}, "agreement": "The slab's 2 methods with dispersion span 0.01 eV.", "zero_point_term_to_add_eV": {"r²SCAN+rVV10": -0.05}}, {"quantity": "saddle's energy from the gas, for a later part of the step", "definition": "The energy of the saddle less that of the reactants apart. It's negative where the saddle lies below the gas's level.", "eV": {"r²SCAN+rVV10": -3.4, "rev-vdW-DF2": -2.98, "RPBE": -1.93}, "agreement": "The slab's 2 methods with dispersion agree on the sign, and span 0.42 eV, or 12% of r²SCAN+rVV10's value. RPBE, without dispersion, has the same sign as r²SCAN+rVV10.", "zero_point_term_to_add_eV": {"r²SCAN+rVV10": -0.01}}, {"quantity": "reverse barrier, for a part of the step, with further reactions", "definition": "The energy of the saddle less that of the path's end. It isn't that of the equation as written, since other bonds have changed too (in the path's end, Rh59–Al65, Rh59–C67 and Rh60–Al65 formed, and Al65–C67 parted).", "eV": {"r²SCAN+rVV10": 0.09, "rev-vdW-DF2": 0.1, "RPBE": 0.09}, "agreement": "The slab's 2 methods with dispersion span 0.01 eV.", "zero_point_term_to_add_eV": {"r²SCAN+rVV10": -0.03}}, {"quantity": "reaction energy, with further reactions", "definition": "The energy of the path's end less that of the reactants apart. It's negative where the step releases energy. The product is the minimum in which this path ends, and may not be the lowest. It isn't that of the equation as written, since other bonds have changed too (in the path's end, Rh59–Al65, Rh59–C67 and Rh60–Al65 formed, and Al65–C67 parted).", "eV": {"r²SCAN+rVV10": -3.49, "rev-vdW-DF2": -3.09, "RPBE": -2.03}, "agreement": "The slab's 2 methods with dispersion agree on the sign, and span 0.40 eV, or 11% of r²SCAN+rVV10's value. RPBE, without dispersion, has the same sign as r²SCAN+rVV10.", "zero_point_term_to_add_eV": {"r²SCAN+rVV10": 0.02}}, {"quantity": "reaction energy to the lowest product found", "definition": "The same equation's energy, to the lowest product of a separate search over sites and conformers, which a learned potential proposed and DFT relaxed. No path to that product was calculated. This case's series take this value. Its route or site, before it relaxed: over one Rh atom. In it Al65 is bonded to C71, C67, Rh55, Rh59 and Rh60; H66 is bonded to Rh55, Rh51 and Rh50.", "eV": {"r²SCAN+rVV10": -3.49, "rev-vdW-DF2": -3.09, "RPBE": -2.03}, "agreement": "The slab's 2 methods with dispersion agree on the sign, and span 0.40 eV, or 11% of r²SCAN+rVV10's value. RPBE, without dispersion, has the same sign as r²SCAN+rVV10."}], "notes": ["In the potential, 15 of the 25 paths that were found reached the product with no saddle.", "No rate is given, since the barrier or the vibrations that were calculated don't support one.", "In rev-vdW-DF2 the atoms' moments differ much from r²SCAN+rVV10's in the surface before the step, the path's start, the saddle and the path's end.", "In RPBE the atoms' moments differ much from r²SCAN+rVV10's in the surface before the step, the path's start, the saddle and the path's end."], "states": {"about": "All of these are r²SCAN+rVV10's, unless a key names another method. An atom's number is its place in the cell, and a bonded neighbour is any atom within about 1.3 times the sum of the covalent radii, which at a saddle can be a mere contact. Energies count from the surface before the step, with any arriving gas far away. An imaginary wavenumber is from DFT's curvature along a direction that the optimiser's model gave, so its size is a lower limit. Atoms' moments are Hirshfeld's. Where a molecule has no bound empty level, its LUMO is a state of its box. A d band's centre is taken from 10 eV below the Fermi level to 5 eV above. The dipole is the whole cell's, and is positive where its positive end is on top.", "in_order": [{"state": "the surface before the step", "is": "a minimum", "bonded_neighbours_Å": {"Rh55": "9 Rh at 2.66 to 2.68"}, "bader_charges_e": {"Rh55": -0.05}, "moments_muB": {"cell": 0.5, "Rh55": -0.46}, "work_function_eV": 5.22, "d_band_centres_from_the_fermi_level_eV": {"Rh55": -1.95}, "cell's_moment_by_method_muB": {"r²SCAN+rVV10": 0.5, "rev-vdW-DF2": 0.0, "RPBE": 0.0}, "dipole_e_Å": 0.01}, {"state": "the arriving gas", "is": "a molecule of AlC₂H₇", "lengths_Å": {"Al65–H66": 1.59}, "bonded_neighbours_Å": {"Al65": "H66 1.59, C67 1.95, C71 1.95", "H66": "Al65 1.59"}, "bader_charges_e": {"Al65": 2.32, "H66": -0.77}, "homo_lumo_gap_eV": {"r²SCAN+rVV10": 5.52}}, {"state": "the path's start", "is": "a minimum", "energy_eV": -3.44, "lengths_Å": {"Al65–H66": 2.0, "Al65–Rh55": 2.44, "H66–Rh55": 1.6}, "bonded_neighbours_Å": {"Rh55": "H66 1.60, Al65 2.44, 9 Rh at 2.65 to 2.78", "Al65": "C71 1.94, C67 2.32, H66 2.00, Rh55 2.44, Rh60 2.44, Rh59 2.50", "H66": "Rh55 1.60, Al65 2.00"}, "bader_charges_e": {"Rh55": -0.31, "Al65": 2.25, "H66": -0.27, "sum over the atoms from the gas": 0.91}, "moments_muB": {"cell": 1.23, "Rh55": -0.1, "Al65": 0.0, "H66": 0.0}, "work_function_eV": 4.74, "dipole_e_Å": 0.27, "other_bonds_since_the_reactants": "Rh59–Al65, Rh59–C67 and Rh60–Al65 formed"}, {"state": "the saddle", "is": "a saddle", "energy_eV": -3.4, "lengths_Å": {"Al65–H66": 2.45, "Al65–Rh55": 2.41, "H66–Rh55": 1.61}, "imaginary_wavenumber_per_cm": 397, "bonded_neighbours_Å": {"Rh55": "H66 1.61, Al65 2.41, 9 Rh at 2.65 to 2.78", "Al65": "C71 1.94, C67 2.33, Rh55 2.41, Rh60 2.45, Rh59 2.51", "H66": "Rh55 1.61"}, "bader_charges_e": {"Rh55": -0.46, "Al65": 2.22, "H66": -0.14, "sum over the atoms from the gas": 1.0}, "moments_muB": {"cell": 1.21, "Rh55": -0.12, "Al65": 0.0, "H66": 0.0}, "work_function_eV": 4.73, "dipole_e_Å": 0.28, "other_bonds_since_the_reactants": "Rh59–Al65, Rh59–C67 and Rh60–Al65 formed"}, {"state": "the path's end", "is": "a minimum", "energy_eV": -3.49, "lengths_Å": {"Al65–H66": 3.13, "Al65–Rh55": 2.43, "H66–Rh55": 1.78}, "bonded_neighbours_Å": {"Rh55": "H66 1.78, Al65 2.43, 9 Rh at 2.68 to 2.75", "Al65": "C71 1.94, C67 2.34, Rh55 2.43, Rh60 2.44, Rh59 2.49", "H66": "Rh55 1.78, Rh50 1.89, Rh51 1.89"}, "bader_charges_e": {"Rh55": -0.43, "Al65": 2.19, "H66": -0.19, "sum over the atoms from the gas": 0.95}, "moments_muB": {"cell": 1.2, "Rh55": -0.18, "Al65": 0.0, "H66": 0.0}, "work_function_eV": 4.74, "dipole_e_Å": 0.27, "other_bonds_since_the_reactants": "Rh50–H66, Rh51–H66, Rh59–Al65, Rh59–C67 and Rh60–Al65 formed, and Al65–C67 parted"}]}, "structures": {"about": "Positions in Å of the reacting groups and the atoms that hold them, with the vacuum along +z. The slab is periodic in its plane, so two bonded atoms may be printed a cell apart. The minima and saddles are r²SCAN+rVV10's.", "the path's start": "Rh50 4.01 -0.80 12.50; Rh51 2.66 1.54 12.50; Rh55 5.31 1.51 12.62; Rh59 8.07 1.52 12.70; Rh60 6.70 3.92 12.50; Al65 6.58 2.47 14.47; H66 5.05 1.22 14.17; C67 8.40 1.08 14.78; H68 9.11 0.24 14.71; H69 7.59 0.66 15.39; H70 8.91 1.87 15.34; C71 6.31 3.07 16.30; H72 7.16 3.65 16.65; H73 5.42 3.71 16.35; H74 6.16 2.24 16.99", "the saddle": "Rh50 4.01 -0.80 12.52; Rh51 2.66 1.55 12.50; Rh55 5.31 1.51 12.58; Rh59 8.07 1.52 12.71; Rh60 6.70 3.91 12.51; Al65 6.51 2.44 14.46; H66 4.74 0.84 13.92; C67 8.41 1.13 14.79; H68 9.17 0.34 14.73; H69 7.61 0.67 15.40; H70 8.85 1.96 15.35; C71 6.11 2.90 16.30; H72 6.93 3.44 16.77; H73 5.22 3.54 16.34; H74 5.90 2.01 16.91", "the path's end": "Rh50 4.02 -0.80 12.52; Rh51 2.65 1.56 12.52; Rh55 5.34 1.53 12.55; Rh59 8.07 1.52 12.72; Rh60 6.71 3.92 12.51; Al65 6.55 2.45 14.46; H66 4.06 0.79 13.54; C67 8.48 1.18 14.80; H68 9.30 0.46 14.74; H69 7.72 0.67 15.41; H70 8.87 2.04 15.35; C71 6.09 2.84 16.31; H72 6.91 3.35 16.82; H73 5.21 3.48 16.35; H74 5.86 1.92 16.87"}, "notes_on_the_results": {"doubts": ["In r²SCAN+rVV10 this slab is slightly lower with weak magnetic moments, which are probably an artefact of the functional.", "At the path's start Al65–H66 parted already. No saddle was located for that, and one may lie higher.", "By the path's end, Rh59–Al65, Rh59–C67 and Rh60–Al65 formed, and Al65–C67 parted too. The equation doesn't show that, and the energies include it."]}, "run_times": ["search for the step's paths with the learned potential PET-MAD and D3(BJ) (74 atoms): 902 s on 16 vCPUs (Intel Xeon).", "first guesses at the step's saddles with the learned potential PET-MAD and D3(BJ) (74 atoms): 386 s on 16 vCPUs (AMD EPYC).", "searches for saddles and their ends with a learned potential, and not DFT, 3 runs (74 atoms): 16 to 36 s each on one shared H100.", "turning groups about their bonds, with no energies: 2 s on 4 vCPUs (Intel Xeon).", "relaxations with a learned potential, and not DFT, 2 runs (74 atoms): 30 to 38 s each on one shared H100.", "checks of the proposed structures with the learned potential PET-MAD and D3(BJ), 2 runs (74 atoms): 25 to 100 s each on 8 vCPUs (AMD EPYC).", "r²SCAN+rVV10 relaxation in our DFT code, with the learned potential PET-MAD choosing the steps, 10 runs (64 to 74 atoms): 170 to 2,794 s each on 16 vCPUs (AMD EPYC, AMD EPYC 9755, Intel Xeon).", "r²SCAN+rVV10 single point in our DFT code, with a search for lower electronic states, 13 runs (64 to 74 atoms): 324 to 2,194 s each on 16 vCPUs (AMD EPYC, AMD EPYC 9755, Intel Xeon, Intel Xeon 6975P-C).", "r²SCAN+rVV10 relaxation of a molecule in our DFT code, with the learned potential PET-MAD choosing the steps (10 atoms): 75 s on 8 vCPUs (Intel Xeon).", "r²SCAN+rVV10 single point of a molecule in our DFT code, with a search for lower electronic states (10 atoms): 65 s on 8 vCPUs (Intel Xeon).", "r²SCAN+rVV10 search for saddles and their ends in our DFT code, with the learned potential PET-MAD choosing the steps (74 atoms): 17,836 s on 16 vCPUs (Intel Xeon).", "search for the lowest product with the learned potential PET-MAD and D3(BJ) (74 atoms): 337 s on 16 vCPUs (AMD EPYC).", "rev-vdW-DF2 single point in our DFT code, with a search for lower electronic states, 2 runs (64 to 74 atoms): 252 to 651 s each on 16 vCPUs (AMD EPYC, Intel Xeon).", "RPBE single point in our DFT code, with a search for lower electronic states, 2 runs (64 to 74 atoms): 229 to 308 s each on 16 vCPUs (AMD EPYC).", "rev-vdW-DF2 single point of a molecule in our DFT code, with a search for lower electronic states (10 atoms): 27 s on 8 vCPUs (Intel Xeon).", "RPBE single point of a molecule in our DFT code, with a search for lower electronic states (10 atoms): 13 s on 8 vCPUs (Intel Xeon).", "rev-vdW-DF2 single points on 3 structures in our DFT code, with a search for lower electronic states (74 atoms): 1,614 s on 16 vCPUs (Intel Xeon).", "RPBE single points on 3 structures in our DFT code, with a search for lower electronic states (74 atoms): 1,337 s on 16 vCPUs (AMD EPYC 9755).", "r²SCAN+rVV10 force constants by finite differences in our DFT code, 4 runs (64 to 74 atoms): 913 to 9,003 s each on 16 vCPUs (AMD EPYC, Intel Xeon).", "r²SCAN+rVV10 force constants by finite differences in our DFT code (10 atoms): 367 s on 8 vCPUs (Intel Xeon)."]}